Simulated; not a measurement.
{"formula": "Nb2CAs", "space_group": "P6_3/mmc", "property": "the elastic constants, and the bulk, shear and Young's moduli", "method": {"name": "small strains, starting from the crystal as relaxed in MS2", "program": "VASP 6.6.1", "run_in": "MS2", "as_run": ["VASP strained the relaxed crystal, in MS2."], "in_general": "The cell is strained slightly along each independent direction, its atoms are relaxed, and the elastic constants are read from the stresses, in the ground state's own method and magnetic order. The moduli are Hill's means for a dense polycrystal at 0 K. They say how a perfect crystal gives at first, and nothing of when it yields or breaks. Our DFT code, VASP or ABINIT gives the forces and stresses, and our own scripts fit the constants to them. Outside our DFT code they also relax the atoms, and they correct VASP's stress for its cutoff."}, "notes": ["VASP strained the relaxed crystal, in MS2."], "structure": {"cell": {"a": 3.314, "c": 11.908}, "sites": [["Nb", "4f", "1/3", "2/3", 0.5944], ["C", "2a", 0, 0, 0], ["As", "2c", "1/3", "2/3", 0.25]], "relaxed_in": "MS2", "starting_structure": "a calculated one from the Materials Project"}, "values": {"bulk_modulus_in_GPa": 219, "shear_modulus_in_GPa": 130, "Young's_modulus_in_GPa": 326}, "notes_on_the_results": {"notes": ["Elastic constants in GPa (atoms relaxed under strains of about 2%, x along a and y in the plane of a and b): C₁₁ = 350, C₁₂ = 116, C₁₃ = 170, C₃₃ = 366, C₄₄ = 178.", "A polycrystal, by Hill's mean: bulk modulus 219 GPa, shear modulus 130 GPa, Young's modulus 326 GPa, Poisson's ratio 0.25."]}, "run_times": {"this_calculation": ["The learned potential PET-OMat, finite-difference Hessian to precondition DFT's relaxation, 4 runs (8 atoms): 10 to 11 s each on 4 vCPUs (AMD EPYC), summing to 41 s.", "VASP, MS2 relaxation in a fixed cell for the elastic constants, 2 runs (8 atoms, 2,400 k-points, 3 steps): 9.1 to 11 min each on 16 vCPUs (AMD EPYC).", "VASP, MS2 relaxation in a fixed cell for the elastic constants, 2 runs (8 atoms, 2,400 k-points): 24 min (3 steps) and 31 min (4 steps) on 32 vCPUs (AMD EPYC).", "Together these used 34 vCPU-hours."]}}